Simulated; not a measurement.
{"formula": "FeAl", "space_group": "P4/mmm", "property": "the elastic constants, and the bulk, shear and Young's moduli, in HSE06+D3", "method": {"name": "small strains in HSE06, starting from the crystal as relaxed in HSE06+D3", "program": "dft", "run_in": "HSE06+D3", "as_run": ["There are no reliable elastic constants in HSE06+D3. By its stresses some strain costs next to nothing, or lowers the energy. That shows little in a magnet with next to no gap, since in our tests this calculation made 3 of 14 such crystals seem unstable, bcc Fe and fcc Ni among them."], "in_general": "The crystal is relaxed in HSE06, with D3 dispersion if its ground state is in HSE06+D3 or has layers, chains or molecules, and strained slightly along each independent direction, in its magnetic order. Each cell's atoms are relaxed on a coarse k-mesh, and r²SCAN's change of stress on a fine one corrects for that, except in magnetic, correlated or nearly gapless insulators. The moduli are Hill's means at 0 K. The DFT code relaxes the crystal and each strained cell's atoms, and gives the stresses. Our own scripts combine them and fit the constants."}, "caution": "Some of these results are doubtful; see the notes after them.", "values": {"bulk_modulus_in_HSE06+D3_in_GPa": null, "shear_modulus_in_HSE06+D3_in_GPa": null, "Young's_modulus_in_HSE06+D3_in_GPa": null}, "structure": {"cell": {"a": 3.098, "c": 2.677}, "sites": [["Fe", "1a", 0, 0, 0], ["Al", "1d", 0.5, 0.5, 0.5]], "relaxed_in": "HSE06+D3", "starting_structure": "a measured one from the Crystallography Open Database"}, "notes_on_the_results": {"notes": ["There are no reliable elastic constants in HSE06+D3. By its stresses some strain costs next to nothing, or lowers the energy. That shows little in a magnet with next to no gap, since in our tests this calculation made 3 of 14 such crystals seem unstable, bcc Fe and fcc Ni among them.", "A linear fit to the stresses all the same gives, in GPa, C₁₁ = 107, C₁₂ = 173, C₁₃ = 72.4, C₃₃ = 290, C₄₄ = 84.1, C₆₆ = 159 (atoms relaxed under strains of about 2%, x along a and y in the plane of a and b). By those the crystal would be mechanically unstable. These numbers may be far off, and don't count as results."]}, "run_times": {"this_calculation": ["r²SCAN+rVV10 relaxation in a fixed cell for the elastic constants, 5 runs (4 atoms, 7,803 k-points, spin-polarised, 1 step): 17 to 48 s each on 16 vCPUs, summing to 2.6 min.", "HSE06+D3 relaxation in a fixed cell for the elastic constants, 5 runs (4 atoms, 432 k-points, spin-polarised, 1 step): 51 s to 2.9 min each on 16 vCPUs, summing to 7.5 min.", "r²SCAN+rVV10 single point for the elastic constants, 9 runs (4 atoms, spin-polarised): from 14 s (432 k-points) to 21 s (686 k-points) on 4 vCPUs (AMD EPYC), summing to 2.6 min.", "r²SCAN+rVV10 single point for the elastic constants, 5 runs (4 atoms, 7,803 k-points, spin-polarised): 9 to 22 s each on 16 vCPUs, summing to 89 s.", "HSE06+D3 single point for the elastic constants, 4 runs (4 atoms, 686 k-points, spin-polarised): 95 s to 2.9 min each on 16 vCPUs (AMD EPYC), summing to 9.5 min.", "Together these used 5.8 vCPU-hours."]}}